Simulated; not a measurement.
{"formula": "Pd3Ge", "space_group": "I4/mcm", "property": "electric field gradients and quadrupole couplings", "method": {"name": "r²SCAN", "program": "our DFT code", "known_error": "In our tests on 74 crystals, 83 quadrupole couplings of various elements lay typically 10% from the measured ones, and within 25% four times in five, though small ones can be far off."}, "notes": ["The gradients are for atoms at rest. Vzz is the tensor's principal value of largest size. A coupling is the size of eQVzz/h, for the isotope's tabulated quadrupole moment Q (Stone, IAEA, INDC(NDS)-0833, 2021). A site's number counts its element's sites in the structure's order."], "caution": "Some of these results are doubtful; see the notes after them.", "structure": {"cell": {"a": 5.444, "c": 8.036}, "sites": [["Pd", "4a", 0, 0, 0.25], ["Pd", "8h", 0.1896, 0.6896, 0], ["Ge", "4b", 0, 0.5, 0.25]], "relaxed_in": "r²SCAN", "starting_structure": "a calculated one, made by putting other elements into a structure from the Materials Project or the Crystallography Open Database and relaxing it with the learned potential PET-OMat"}, "values": {"sites": {"Pd1": {"Vzz_1e21_V_per_m2": -7.4, "asymmetry": 0.0, "isotope": "105Pd", "quadrupole_coupling_size_MHz": 118, "highest_NQR_line_MHz": 35.4}, "Pd2": {"Vzz_1e21_V_per_m2": -7.94, "asymmetry": 0.85, "isotope": "105Pd", "quadrupole_coupling_size_MHz": 127, "highest_NQR_line_MHz": 34.3}, "Ge": {"Vzz_1e21_V_per_m2": -5.86, "asymmetry": 0.0, "Vzz_axis": "along c", "isotope": "73Ge", "quadrupole_coupling_size_MHz": 27.8, "highest_NQR_line_MHz": 4.63}}}, "ground_state": {"method": "r²SCAN", "program": "our DFT code", "energy_above_hull_meV_per_atom": 21, "magnetic_order": "none"}, "notes_on_the_results": {"notes": ["By Löwdin's projections, Ge's p orbital along the axis of Vzz holds 0.91 electrons, and the two across it 0.86 each on average. These counts move charge from anions to cations, so they compare only between sites with like neighbours, and to about 0.03 electron. In our tests an imbalance of under 0.2 electron followed the gradient poorly.", "The gradient at Pd1 and Pd2 is what is left of large parts that cancel. In our repeats of gradients over 0.3 × 10²¹ V/m² that passed our other checks, our DFT code's and VASP's sizes differed by over a quarter at 3 of 36 sites of Pd and 12 of 55 of Pt.", "At Pd1 and Pd2, a coarser mesh of k-points may change the gradient by up to a quarter, or by 0.04 × 10²¹ V/m² where it is small.", "Where the asymmetry is near 1, Vzz's sign and axis say little.", "The remaining notes are on the crystal's structure and ground state.", "The crystal lies 21 meV per atom above another structure of this formula, one built by analogy with a form of Pd₃Si, in space group Pnma."]}, "run_times": {"this_property": ["Our DFT code, r²SCAN single point with electric field gradients (8 atoms, 15×15×15 k-mesh): 11 s on 16 vCPUs (AMD EPYC).", "Our DFT code, r²SCAN single point with electric field gradients (8 atoms, 12×12×12 k-mesh): 23 s on 4 vCPUs (AMD EPYC).", "Our DFT code, r²SCAN single point (8 atoms, 9×9×9 k-mesh): 16 s on 4 vCPUs (AMD EPYC).", "Together these used 5.5 vCPU-minutes."]}}